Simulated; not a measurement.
{"formula": "Au3Sn2", "space_group": "P-3m1", "property": "Mössbauer parameters", "of": {"nucleus": "197Au"}, "method": {"name": "r²SCAN", "program": "dft", "known_error": "Those of linear gold(I) were 11 to 38% too small, and those of square-planar gold(III) up to 1.9 mm/s off, most of all where the measured one is near zero."}, "notes": ["Spin–orbit coupling is left out, which can move the gradients at and beside Au and Sn. In our tests it moved some heavy elements' by next to nothing, and Bi's in Bi₂Se₃ by over half.", "The line was fitted to shifts from −1.47 to +2.45 mm/s, so one outside that range may be further off."], "caution": "Some of these results are doubtful; see the notes after them.", "values": {"sites": {"Au1": {"isomer_shift_mm_per_s": null, "quadrupole_splitting_mm_per_s": 0.79, "Vzz_1e21_V_per_m2": 7.48, "asymmetry": 0, "Vzz_axis": "along c"}, "Au2": {"isomer_shift_mm_per_s": null, "quadrupole_splitting_mm_per_s": 1.08, "Vzz_1e21_V_per_m2": 10.2, "asymmetry": 0, "Vzz_axis": "along c (towards a neighbouring Sn)"}}}, "structure": {"cell": {"a": 4.641, "c": 6.014}, "sites": [["Au", "1a", 0, 0, 0], ["Au", "2d", "1/3", "2/3", 0.2119], ["Sn", "2d", "1/3", "2/3", 0.6999]], "relaxed_in": "r²SCAN", "starting_structure": "a calculated one from the Alexandria database"}, "ground_state": {"method": "r²SCAN", "program": "dft", "energy_above_hull_meV_per_atom": 57, "magnetic_order": "none"}, "notes_on_the_results": {"notes": ["The parameters are for atoms at rest. Velocities are for the γ ray of 77.3 keV. The splitting has the sign of eQVzz, for the ground level's tabulated quadrupole moment Q of +547 mb (Stone, IAEA, INDC(NDS)-0833, 2021). A site's number counts its element's sites in the structure's order.", "At Au1 the isomer shift comes out as +0.23 mm/s.", "At Au1, a coarser mesh of k-points changes the quadrupole splitting by 0.04 mm/s.", "At Au2 the isomer shift comes out as +3.29 mm/s.", "By Löwdin's projections in the DFT code, Au1's d orbitals hold 9.73 electrons, and dxy + dx²−y² − (dxz + dyz)/2 − dz² is −0.02, with z along the axis of Vzz; Au2's d orbitals hold 9.64 electrons, and dxy + dx²−y² − (dxz + dyz)/2 − dz² is −0.02, with z along the axis of Vzz. These counts move charge from anions to cations, so they compare only between sites with like neighbours, and to about 0.03 electron. A positive imbalance makes Vzz more positive, but uneven p orbitals, which aren't counted, often outweigh it.", "The isomer shift is against a source in Pt, from the density at the nucleus by a straight line that is fitted to the measured shifts of 12 sites. It misses those by nearly a fifth of their range, so the shift isn't given as a value."]}, "run_times": {"this_property": ["r²SCAN single point with electric field gradients (5 atoms, 3,888 k-points): 1.8 min on 4 vCPUs (Intel Xeon).", "r²SCAN single point with electric field gradients on a coarser k-mesh as a check (5 atoms, 2,112 k-points): 49 s on 4 vCPUs (Intel Xeon).", "r²SCAN single point (5 atoms, 864 k-points): 23 s on 4 vCPUs (Intel Xeon).", "Together these used 12 vCPU-minutes."]}}